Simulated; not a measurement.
{"step": "HI* → H* + I*", "face": "IrAl(110)", "about": "Part of a network of reactions for the thermal atomic layer deposition of IrAl on itself. The slab was cut from the crystal at rev-vdW-DF2's lattice (a = 3.006 Å), and is 6.5 Å thick, with its lowest 50% of atoms held and Al and Ir outermost. In rev-vdW-DF2 it had the lowest surface energy, by only 1 to 3%, of 8 endings of 5 low-index faces that aren't polar, each in its smallest cell, at chemical potentials midway between those of the film's equilibria with its two neighbouring solids. In rev-vdW-DF2's tests of this slab with Cl, CO and an adatom, a finer k-mesh than the energies' moved an energy of adsorption by up to 0.04 eV (2.2%), a wider cell (where the site was the same) by 0.02 eV (1.0%), and more held layers by 0.08 eV (4.1%), where the percentages are of those energies' mean size.", "method": "Plane-wave PAW DFT in our DFT code. rev-vdW-DF2 made the structures and vibrations, from starts that learned potentials proposed, and r²SCAN+rVV10, optB88-vdW and RPBE are single points on those structures. optB88-vdW is close kin to rev-vdW-DF2, so their agreement shows little, and RPBE has no dispersion, so it binds large fragments too weakly. A star marks what is adsorbed. Each fragment is alone in its cell on a clean face, where a film that grows is crowded and rough. Energies are electronic, with no zero-point energy unless they say so. The slab is Al32Ir32, with its lowest 32 atoms held, in a cell of 1.02 nm² by 22.5 Å, with a dipole correction. Its k-mesh is 2×2 shifted for structures and 3×3 for energies, which are extrapolated from a Gaussian smearing of 0.2 eV. Each energy had a search for lower electronic states. rev-vdW-DF2's also tested for a magnet, and the other methods have spin only where it found one. Wavenumbers are with the slab held still, so by the reduced mass the stretch of a bond to one of its atoms is too low, by up to about half where that atom is much the lighter. Reactants and products are each at their lowest found, and apart, from runs that aren't among those timed here. Free molecules and solids were relaxed in rev-vdW-DF2 too, in cells and meshes of their own, and each method has one cutoff for them and the slab. Atoms count as bonded within 1.22 times the sum of their covalent radii plus 0.1 Å, and hollows of different stacking aren't told apart.", "search": "The learned potential PET-MAD began 18 scans and 40 guesses with the bonds half made, and refined the lowest, which it also tried at 24 other places. Another learned potential climbed from 32 copies of the lowest tops. DFT tried 2 of the lowest paths, and a lower one may exist. Moves between sites and conformers are taken to be faster than the step. One calculator jumped between all these structures, which is the likely cause of any warning on its trajectory's energy.", "known_errors": ["Against 15 barriers of small molecules on Ru, Rh, Ir and NiAl, derived from measurements (three are those of functionals that match molecular beams, one of them RPBE), the mean absolute error was 0.41 eV (46% of the mean size) in rev-vdW-DF2, 0.50 (55%) in r²SCAN+rVV10, 0.35 (39%) in optB88-vdW and 0.16 (18%) in RPBE. On average rev-vdW-DF2 put the 7 from the gas 0.56 eV (77%) too low, the 5 splittings on the surface 0.29 eV (31%) too low and the 3 recombinations 0.28 eV (22%) too high. In rev-vdW-DF2, 29 differences between them of over 0.2 eV (0.87 on average) were 58% off, and 86% had the right sign. So rev-vdW-DF2 missed our pass mark (0.2 eV and 25%, with differences under 50% off and 85% right in sign). RPBE met it. Trends between faces are barely tested. No measured case had a halogen, a precursor or a large ligand, or was on Mo or a silicide.", "A random 162 steps were searched again on PET-MAD alone, about three times as hard and from another seed. In rev-vdW-DF2 its top was over 0.1 eV lower (about 14% of a typical barrier) in 24, and that much higher in 11. Only 10 of the lower ones were converged saddles that lead to the products, and those were at most 0.5 eV lower.", "As a test of the program alone, VASP made r²SCAN+rVV10 single points on the same structures for 1099 steps of smaller fragments without spin. Its barriers differed from our DFT code's by a mean 0.004 eV (0.6% of their mean size), and by at most 0.03."], "outcome": "The top is a saddle that was converged on DFT's forces, with a negative curvature along its mode. DFT relaxations from its two sides gave the structures before and after it. Those could stop at 0.05 eV/Å, so either may be a shelf and no true minimum. The saddle's mode hardly changes the reacting I–H distance, so it's mainly another motion, such as a turn, a slide or an approach to the slab.", "top_above_the_reactants_eV": {"rev-vdW-DF2": 0.01, "r²SCAN+rVV10": 0.01, "optB88-vdW": 0.01, "RPBE": 0.03, "range": "0.02 eV, of values near zero (0.00 eV without RPBE)"}, "top_above_the_free_molecule_eV": {"rev-vdW-DF2": -0.61, "r²SCAN+rVV10": -0.74, "optB88-vdW": -0.57, "RPBE": -0.07, "range": "0.67 eV, 135% of their mean size (0.17 eV without RPBE)", "signs": "agree"}, "reaction_energy_eV": {"rev-vdW-DF2": -1.8, "r²SCAN+rVV10": -1.97, "optB88-vdW": -1.75, "RPBE": -1.71, "range": "0.26 eV, 14% of their mean size (0.22 eV without RPBE)", "signs": "agree"}, "rates": {"about": "By transition-state theory, at kT/h over the highest in free energy of the top and the two sides, with no tunnelling, diffusion or count of equivalent paths. Where two fragments meet, a constant is per site, and is to be multiplied by both coverages. The adsorbate's atoms vibrate harmonically on a rigid slab, with imaginary modes and those under 50 cm⁻¹ raised to that, which understates the entropy of what is loosely bound.", "°C": [200, 300, 400], "forward": {"rev-vdW-DF2_zero_point_change_to_the_top_eV": -0.01, "rev-vdW-DF2_prefactor_over_the_top_at_300_°C_per_s": "1.4e+12", "log10_rate_constant_per_s": {"rev-vdW-DF2": [12.2, 12.2, 12.2], "r²SCAN+rVV10": [12.2, 12.2, 12.2], "optB88-vdW": [12.1, 12.1, 12.1], "RPBE": [12.0, 12.0, 12.0], "range": [0.2, 0.2, 0.2], "range_without_RPBE": [0.1, 0.1, 0.1]}}, "backward": {"rev-vdW-DF2_zero_point_change_to_the_top_eV": -0.02, "rev-vdW-DF2_prefactor_over_the_top_at_300_°C_per_s": "1.7e+12", "log10_rate_constant_per_s": {"rev-vdW-DF2": [-6.9, -3.5, -1.2], "r²SCAN+rVV10": [-8.7, -5.0, -2.4], "optB88-vdW": [-6.4, -3.1, -0.8], "RPBE": [-6.2, -2.9, -0.7], "range": [2.5, 2.1, 1.7], "range_without_RPBE": [2.3, 1.9, 1.6]}}, "from_the_gas": {"about": "Of an ideal gas that is trapped at every collision, and then either leaves or takes this step, on 15 sites a nm².", "collisions_per_site_and_s_at_10_Pa": [7100.0, 6500.0, 6000.0], "log10_chance_per_collision": {"rev-vdW-DF2": [0.0, 0.0, 0.0], "r²SCAN+rVV10": [0.0, 0.0, 0.0], "optB88-vdW": [0.0, 0.0, 0.0], "RPBE": [-2.4, -2.4, -2.3], "range": [2.4, 2.4, 2.3], "range_without_RPBE": [0.0, 0.0, 0.0]}}}, "in_rev-vdW-DF2": {"apart": {"HI*": "I to 1 Ir", "H*": "H to 1 Ir", "I*": "I to 1 Al and 2 Ir"}, "along_the_path": {"before": {"eV_against_the_top_on_the_structures_mesh": -0.01, "parting_I1–H2_Å": 1.66, "bonded": "I to 1 Ir"}, "top": {"eV_against_the_top_on_the_structures_mesh": 0.0, "parting_I1–H2_Å": 1.66, "bonded": "I to 1 Ir"}, "after": {"eV_against_the_top_on_the_structures_mesh": -1.9, "parting_I1–H2_Å": 4.66, "bonded": "I to 1 Al and 2 Ir; H to 1 Ir"}}, "at_the_top": {"bonds_to_the_slab_Å": {"I1–Ir(s)": [2.72]}, "own_bonds_Å": {"I1–H2": 1.66}, "bader_charge_e": 0.17, "bader_charges_e": {"I1": 0.21, "H2": -0.04}, "work_function_eV": {"clean": 5.22, "with_it": 4.58}, "d_band_centre_of_the_bonded_atoms_when_clean_eV": -1.69, "largest_move_of_a_slab_atom_Å": 0.11, "wavenumbers_cm-1": "25i 36 100 204 326 1924", "structure_Å": "I1 0.00 0.00 2.58; H2 0.97 1.35 2.65; Ir(s) -0.09 -0.12 -0.14"}}, "notes": ["No barrier was sought between the gas and its adsorbed state."], "run_times": ["a search for a fragment's poses with the learned potential PET-MAD (66 atoms): 92 s on 16 vCPUs (AMD EPYC).", "a search for a step's saddles with the learned potential PET-MAD (66 atoms): 552 s on 16 vCPUs (AMD EPYC).", "rev-vdW-DF2 search for a saddle and its ends in our DFT code, with the learned potential PET-MAD choosing the steps, 2 runs (66 atoms): 246 to 360 s each on 16 vCPUs (AMD EPYC, Intel Xeon).", "rev-vdW-DF2 relaxation of a slab in our DFT code (64 atoms): 18 s on 16 vCPUs (AMD EPYC).", "rev-vdW-DF2 single point on a slab in our DFT code, with a search for lower electronic states, 3 runs (64 to 66 atoms): 18 to 213 s each on 16 vCPUs (AMD EPYC).", "r²SCAN+rVV10 single point on a slab in our DFT code, with a search for lower electronic states, 2 runs (64 to 66 atoms): 67 to 108 s each on 16 vCPUs (AMD EPYC).", "optB88-vdW single point on a slab in our DFT code, with a search for lower electronic states, 2 runs (64 to 66 atoms): 24 to 44 s each on 16 vCPUs (AMD EPYC, Intel Xeon).", "RPBE single point on a slab in our DFT code, with a search for lower electronic states, 2 runs (64 to 66 atoms): 18 to 24 s each on 16 vCPUs (AMD EPYC).", "searches for saddles and their ends with a learned potential, and not DFT (66 atoms): 6 s on one shared H100.", "rev-vdW-DF2 force constants of an adsorbate by finite differences in our DFT code (66 atoms): 108 s on 16 vCPUs (AMD EPYC)."]}